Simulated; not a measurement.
{"formula": "Ga2O3", "space_group": "C2/m", "property": "the elastic constants, and the bulk, shear and Young's moduli", "method": {"name": "small strains, starting from the crystal as relaxed in PBE+D3", "program": "our DFT code", "run_in": "PBE+D3", "as_run": ["Our DFT code strained the relaxed crystal, in PBE+D3."], "in_general": "The cell is strained slightly along each independent direction, its atoms are relaxed, and the elastic constants are read from the stresses, in the ground state's own method and magnetic order. The moduli are Hill's means for a dense polycrystal at 0 K. They say how a perfect crystal gives at first, and nothing of when it yields or breaks. Our DFT code, VASP or ABINIT gives the forces and stresses, and our own scripts fit the constants to them. Outside our DFT code they also relax the atoms, and they correct VASP's stress for its cutoff."}, "notes": ["Our DFT code strained the relaxed crystal, in PBE+D3."], "values": {"bulk_modulus_in_GPa": 162, "shear_modulus_in_GPa": 71, "Young's_modulus_in_GPa": 185}, "structure": {"cell": {"a": 12.353, "b": 3.067, "c": 5.848, "beta": 103.69}, "sites": [["Ga", "4i", 0.0905, 0, 0.2952], ["Ga", "4i", 0.3412, 0, 0.1862], ["O", "4i", 0.1656, 0, 0.609], ["O", "4i", 0.1732, 0, 0.0628], ["O", "4i", 0.4962, 0, 0.7556]], "relaxed_in": "PBE+D3", "starting_structure": "a measured one from the Crystallography Open Database"}, "notes_on_the_results": {"notes": ["Elastic constants in GPa (atoms relaxed under strains of about 1%, x along a and y in the plane of a and b): C₁₁ = 216, C₁₂ = 113, C₁₃ = 122, C₂₂ = 320, C₂₃ = 72.6, C₃₃ = 316, C₄₄ = 48.3, C₅₅ = 65.2, C₆₆ = 90.1, C₁₅ = −17.9, C₂₅ = 11.6, C₃₅ = 7.8, C₄₆ = 17.5.", "A polycrystal, by Hill's mean: bulk modulus 162 GPa, shear modulus 70.8 GPa, Young's modulus 185 GPa, Poisson's ratio 0.31."]}, "run_times": {"this_calculation": ["Our DFT code, PBE+D3 relaxation in a fixed cell for the elastic constants, 5 runs (10 atoms, 200 k-points): from 15 s (1 step) to 81 s (6 steps) on 4 vCPUs (Intel Xeon), summing to 4.6 min.", "Our DFT code, PBE+D3 relaxation in a fixed cell for the elastic constants, 4 runs (10 atoms, 200 k-points): from 17 s (6 steps) to 48 s (5 steps) on 16 vCPUs (Intel Xeon), summing to 2.3 min.", "Together these used 55 vCPU-minutes."]}}